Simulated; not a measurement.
{"formula": "NiS3O9", "space_group": "Cc", "property": "surface energy and band edges", "of": {"face": "(1 1 -1)", "terminations": ["O, with O at 0.29 Å and 2 S at 0.89 Å beneath it as cut", "S, with O at 0.10 Å beneath it as cut"]}, "method": {"name": "r²SCAN+U (U = 2.4 eV on Ni) on a slab", "program": "dft"}, "notes": ["The cut breaks 1.6 Ni–O (2.04 Å) and 1.6 S–O (1.46 Å) bonds per nm², for the two new faces together.", "The slab's two sides differ, so its energy and stress are their means, and any pair of numbers is in the order of the terminations.", "With a U, the d or f electrons at a face may have several states, and no other was sought.", "The slab is bare and stoichiometric. A learned potential (PET-OMat) chose its cut.", "The remaining notes are on the crystal's structure and ground state.", "In our tests on oxides of divalent Mn or Ni, the gap in r²SCAN with a U was mostly too narrow, by up to 1.8 eV.", "r²SCAN+U can choose the wrong magnetic order, or give one to a crystal that really has none."], "caution": "Some of these results are doubtful; see the notes after them.", "structure": {"cell": {"a": 13.49, "b": 7.14, "c": 9.301, "beta": 126.18}, "sites": [["Ni", "4a", 0, 0.2507, 0], ["S", "4a", 0.1162, 0.435, 0.81], ["S", "4a", 0.2242, -0.034, 0.8054], ["S", "4a", 0.3537, 0.4674, 0.6361], ["O", "4a", 0.0817, 0.2849, 0.6876], ["O", "4a", 0.061, 0.4341, 0.9056], ["O", "4a", 0.1088, 0.3771, 0.2413], ["O", "4a", 0.1651, 0.0857, 0.1205], ["O", "4a", 0.2625, 0.4004, 0.9569], ["O", "4a", 0.2843, 0.3096, 0.6241], ["O", "4a", 0.3558, 0.0635, 0.4207], ["O", "4a", 0.3892, 0.4, 0.277], ["O", "4a", 0.4547, 0.4273, 0.6246]], "relaxed_in": "r²SCAN+U (U = 2.4 eV on Ni)", "starting_structure": "a calculated one from the Alexandria database", "slab": {"atoms": 78, "thickness_A": 16.9, "surface_cell": {"a": 7.63, "b": 8.41, "gamma": 86.2}}}, "values": {"mean_surface_energy_J_per_m2": null, "ionisation_energy_eV": null, "electron_affinity_eV": null}, "ground_state": {"method": "r²SCAN+U", "program": "dft", "energy_above_hull_meV_per_atom": 43, "magnetic_order": "antiferromagnetic"}, "notes_on_the_results": {"notes": ["As cut, the slab has an electric field inside, from a polar cut or from charge that passes between its sides, and it wasn't relaxed. Another termination of this face needn't have one. Such a field tilts a slab's levels, and makes its energy depend on its thickness. So its figures are unreliable, and none is given as a value.", "The remaining notes are on the crystal's structure and ground state.", "The crystal's relaxation moved far from the starting structure."], "on_the_method": {"known_error": "None applies, since it gives no value."}}, "run_times": {"this_property": ["The learned potential PET-OMat, first guess at the structure, which DFT may not use (26 atoms): 16 s on 4 vCPUs (AMD EPYC).", "The learned potential PET-OMat, screening and relaxations of candidate slabs, 6 runs (at most 96 atoms): from 1.8 min (1 face) to 7.5 min (12 faces) on 16 vCPUs, summing to 21 min.", "r²SCAN+U single point, 34 runs (spin-polarised): from 21 s (26 atoms, 36 k-points) to 27 min (130 atoms, 35 k-points, cell with vacuum) on 16 vCPUs, summing to 3.6 h.", "r²SCAN+U single point (26 atoms, 665 k-points, spin-polarised): 13 s on one H100 GPU.", "r²SCAN+U single point (26 atoms, 42 k-points, spin-polarised): 40 s on 4 vCPUs (AMD EPYC).", "r²SCAN+U relaxation in a fixed cell, 4 runs (4 k-points, spin-polarised, cell with vacuum): from 2.3 min (78 atoms, 9 steps) to 20 min (130 atoms, 24 steps) on 16 vCPUs, summing to 29 min.", "r²SCAN+U single point with band energies, 3 runs (spin-polarised): from 22 s (26 atoms, 3×3×3 k-mesh, bands at 1 k-point) to 9.4 min (130 atoms, 6 k-points, bands at 14 k-points, cell with vacuum) on 16 vCPUs (Intel Xeon), summing to 18 min.", "HSE06 single point with band energies (26 atoms, 3×3×3 k-mesh, bands at 3 k-points, spin-polarised): 2.6 min on 16 vCPUs (Intel Xeon).", "HSE06 single point (78 atoms, 4 k-points, spin-polarised, cell with vacuum): 8.4 min on 16 vCPUs (Intel Xeon).", "Together these used 79 vCPU-hours and 13 s of an H100.", "These runs were for 12 cuts of its faces together."]}}